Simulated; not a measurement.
{"formula": "C4H10N2O", "space_group": "P2_1/c", "property": "Bader charges", "method": {"name": "r²SCAN+rVV10, with Bader's analysis of the density", "program": "our DFT code", "known_error": "In our tests on over 100 crystals, our DFT code's and VASP's mean charges of an element differed by 0.01 e in the median, and by about 0.3 e at most, in perchlorates, where our DFT code's match a calculation with all the electrons."}, "notes": ["Sites are numbered by element in the order of the structure's list, and are given only where an element's atoms differ by 0.05 e or more.", "A Bader charge is not an oxidation state: in a salt it's usually smaller, and in an alloy it also counts how the atoms share the space.", "Our own script averages the atoms' charges, and gives any maximum of the density on a bond between two like atoms of a non-metal or metalloid to those atoms.", "The remaining notes are on the crystal's structure and ground state.", "In a crystal of molecules, the gap in r²SCAN+rVV10 was typically 35 to 45% narrower than by G₀W₀ in our tests."], "structure": {"cell": {"a": 7.396, "b": 7.707, "c": 9.119, "beta": 97.42}, "sites": [["C", "4e", 0.1082, 0.1868, 0.4525], ["C", "4e", 0.1552, 0.1622, 0.8573], ["C", "4e", 0.2434, 0.0152, 0.9513], ["C", "4e", 0.3583, 0.7209, 0.919], ["H", "4e", 0.014, 0.2266, 0.5292], ["H", "4e", 0.0444, 0.0817, 0.3846], ["H", "4e", 0.0317, 0.1147, 0.7898], ["H", "4e", 0.1532, 0.5284, 0.53], ["H", "4e", 0.2304, 0.1339, 0.5172], ["H", "4e", 0.2483, 0.2057, 0.7805], ["H", "4e", 0.2763, 0.6145, 0.2487], ["H", "4e", 0.368, 0.063, 0.0172], ["H", "4e", 0.3997, 0.6328, 0.7155], ["H", "4e", 0.4698, 0.4919, 0.8651], ["O", "4e", 0.3827, 0.6986, 0.0565], ["N", "4e", 0.2848, 0.6299, 0.3597], ["N", "4e", 0.4009, 0.599, 0.8232]], "relaxed_in": "r²SCAN+rVV10", "starting_structure": "a measured one from the Crystallography Open Database"}, "values": {"mean_charges_e": {"C": 0.6, "H": 0.15, "O": -1.3, "N": -1.32}, "charges_of_unlike_sites_e": {"C1": -0.01, "C2": 0.04, "C3": 0.39, "C4": 2.0, "H1": 0.01, "H2": 0.01, "H3": 0.0, "H4": 0.02, "H5": 0.01, "H6": 0.01, "H7": 0.46, "H8": 0.01, "H9": 0.48, "H10": 0.5}, "mean_basin_volumes_Å3": {"C": 7.3, "H": 5.3, "O": 15.8, "N": 15.2}}, "ground_state": {"method": "r²SCAN+rVV10", "program": "our DFT code", "energy_above_hull_meV_per_atom": 53, "magnetic_order": "none"}, "notes_on_the_results": {"notes": ["The remaining notes are on the crystal's structure and ground state.", "Its volume ends 8% smaller than in the measured structure from which it began. The calculation leaves out thermal and zero-point expansion."]}, "run_times": {"this_property": ["Our DFT code, r²SCAN+rVV10 single point with Bader charges (68 atoms, 80 k-points): 29 s on 16 vCPUs (AMD EPYC)."]}}